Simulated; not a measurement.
{"formula": "Sr2MnTe3", "space_group": "Pnma", "property": "band gap", "method": {"name": "HSE06, without phonons or spin–orbit coupling, but for the values that name the coupling", "program": "dft", "known_error": "In our tests on eight chalcogenides of divalent manganese, HSE06 missed the measured gap by 0.3 eV on average, and was about 1 eV too narrow in the one oxide."}, "notes": ["Whether the gap is direct is judged in the zone of the magnetic cell, which is twice as large as the crystal's primitive cell and folds its bands.", "That is with the moments along c, and is only an estimate, since a magnet's band edges may be other states in the two methods.", "The remaining notes are on the crystal's structure and ground state.", "r²SCAN+rVV10 can choose the wrong magnetic order, or give one to a crystal that really has none."], "caution": "The crystal's structure or ground state is in some doubt; see the notes after the results.", "structure": {"cell": {"a": 9.435, "b": 4.551, "c": 18.402}, "sites": [["Sr", "4c", 0.0753, 0.25, 0.2139], ["Sr", "4c", 0.2464, 0.25, 0.9619], ["Mn", "4c", 0.128, 0.25, 0.6361], ["Te", "4c", 0.0115, 0.25, 0.4019], ["Te", "4c", 0.191, 0.25, 0.7788], ["Te", "4c", 0.3839, 0.25, 0.5719]], "relaxed_in": "r²SCAN+rVV10", "starting_structure": "a calculated one from the Alexandria database"}, "values": {"band_gap_eV": 2.16, "gap_type": "direct", "least_direct_gap_eV": 2.16, "band_gap_with_spin_orbit_eV": 2.05}, "ground_state": {"method": "r²SCAN+rVV10", "program": "dft", "energy_above_hull_meV_per_atom": 41, "band_gap_eV": 1.63, "band_gap_with_spin_orbit_eV": 1.53, "magnetic_order": "antiferromagnetic"}, "notes_on_the_results": {"notes": ["The gap with spin–orbit coupling is HSE06's, less the 0.11 eV that the coupling takes from the gap in r²SCAN+rVV10 on this structure.", "The remaining notes are on the crystal's structure and ground state.", "The ground state's band edges weren't searched for again with spin–orbit coupling, so its gap with that may be too wide."]}, "run_times": {"this_property": ["HSE06 single point (48 atoms, 4 k-points, spin-polarised): 64 s on 32 vCPUs (AMD EPYC)."]}}